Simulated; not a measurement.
{"formula": "SrAgSb", "space_group": "P6_3/mmc", "property": "Bader charges", "method": {"name": "r²SCAN+rVV10, with Bader's analysis of the density", "program": "our DFT code", "known_error": "In our tests on over 100 crystals, our DFT code's and VASP's mean charges of an element differed by 0.01 e in the median, and by about 0.3 e at most, in perchlorates, where our DFT code's match a calculation with all the electrons."}, "notes": ["A Bader charge is not an oxidation state: in a salt it's usually smaller, and in an alloy it also counts how the atoms share the space.", "Our own script averages the atoms' charges, and gives any maximum of the density on a bond between two like atoms of a non-metal or metalloid to those atoms.", "The values leave out spin–orbit coupling.", "The remaining notes are on the crystal's structure and ground state.", "With spin–orbit coupling a gap in r²SCAN+rVV10 is usually too narrow, so it needn't be nearer the real one than the gap without."], "caution": "The crystal's structure or ground state is in some doubt; see the notes after the results.", "structure": {"cell": {"a": 4.762, "c": 8.556}, "sites": [["Sr", "2a", 0, 0, 0], ["Ag", "2c", "1/3", "2/3", 0.25], ["Sb", "2d", "1/3", "2/3", 0.75]], "relaxed_in": "r²SCAN+rVV10", "starting_structure": "a calculated one from the Open Quantum Materials Database"}, "values": {"mean_charges_e": {"Sr": 1.44, "Ag": -0.38, "Sb": -1.05}, "mean_basin_volumes_Å3": {"Sr": 20.1, "Ag": 25.8, "Sb": 38.2}}, "ground_state": {"method": "r²SCAN+rVV10", "program": "our DFT code", "energy_above_hull_meV_per_atom": 0, "magnetic_order": "none"}, "notes_on_the_results": {"notes": ["The remaining notes are on the crystal's structure and ground state.", "Learned potentials relaxed some other structures of this formula and put them higher, and DFT didn't calculate them, so one may still be lower.", "In r²SCAN+rVV10, a gap as narrow as this crystal's is often half the real one, or less."]}, "run_times": {"this_property": ["Our DFT code, r²SCAN+rVV10 single point with Bader charges (6 atoms, 320 k-points): 9 s on 4 vCPUs (AMD EPYC)."]}}